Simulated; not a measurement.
{"formula": "NdBi2O4Cl", "space_group": "P4/mmm", "property": "lattice thermal conductivity", "of": {"temperature_K": 300}, "method": {"name": "the phonons' Boltzmann equation with three-phonon, four-phonon and isotope scattering, and wave-like tunnelling between branches, on forces from r²SCAN", "program": "Our DFT code, phono3py 4.13 and FourPhonon 1.3, with our own scripts for the force constants", "known_error": "In our test of r²SCAN near 300 K on 44 crystals that are bonded in three dimensions, it lay typically 13% above single crystals' measured values and 50% above polycrystals', and one in ten was off by a factor of 2."}, "notes": ["The conductivity is a mean over directions, for the perfect lattice as it is at 0 K, whether or not that survives to this temperature.", "The force constants were fitted to the forces in 90 randomly displaced supercells, with Born charges found by perturbation theory in our DFT code with r²SCAN.", "The strongest bonds set the cubic forces' share, which says little of a loosely held atom.", "The carriers' medians are weighted by the heat that each mode carries, and that of the free path needn't be the product of the other two. These medians follow whichever modes still carry the heat, so more scattering can raise them.", "The carriers' speed along a direction is only its part that way, and the figures that name no direction are of the mean.", "Branches are counted from the lowest at each wavevector.", "The phonons' mesh has 1,575 wavevectors, and a listed mode's share of the heat is that of all its equivalent wavevectors together. The modes nearest Γ also stand for the longer waves that the mesh misses, so their shares, and those of the lowest frequencies, depend on the mesh.", "Tunnelling between branches is in the conductivity, and is left out of the shares of the heat and of the medians.", "The grains' walls are taken to scatter every phonon. The values by axis within one grain have the bulk crystal's tunnelling.", "The 4f levels of Nd, which scatter phonons and hold heat in a real crystal, are left out.", "Wavevectors q are in the reciprocal axes of the conventional cell.", "The vibrations are calculated without spin–orbit coupling, which can shift them with such heavy atoms.", "Our tests of these vibrations against measurement had no crystal with a partly filled 4f shell in the core.", "The remaining notes are on the crystal's structure and ground state.", "Nd is calculated as trivalent, with its 4f electrons held in the core, so their moment and levels are left out. Its PAW file is pslibrary's, regenerated with an added f projector that was set by agreement with VASP.", "The gap in r²SCAN is typically 20 to 30% too narrow, by our tests.", "With spin–orbit coupling a gap in r²SCAN is usually too narrow, so it needn't be nearer the real one than the gap without.", "The ground state's values with spin–orbit coupling are our DFT code's without it, plus the changes that VASP finds in r²SCAN, since our DFT code can't add it with our PAW files that hold 4f electrons in the core."], "caution": "Some of these results are doubtful; see the notes after them.", "structure": {"cell": {"a": 3.925, "c": 9.087}, "sites": [["Nd", "1a", 0, 0, 0], ["Bi", "2h", 0.5, 0.5, 0.281], ["O", "4i", 0, 0.5, 0.1621], ["Cl", "1b", 0, 0, 0.5]], "relaxed_in": "r²SCAN", "starting_structure": "a measured one from the Crystallography Open Database"}, "values": {"conductivity_W_per_m_K": 5.7, "conductivity_by_axis_W_per_m_K": {"a": 8.0, "b": 8.0, "c": 1.1}, "isotopically_pure_conductivity_W_per_m_K": 5.7, "conductivity_in_100_nm_grains_W_per_m_K": 4.4, "conductivity_by_axis_within_one_100_nm_grain_W_per_m_K": {"a": 6.2, "b": 6.2, "c": 0.86}, "frequency_below_which_heat_is_carried_in_100_nm_grains_cm-1": {"50%": 71, "90%": 321}, "percent_of_heat_by_the_lowest_three_branches_in_100_nm_grains": 59, "lattice_thermal_diffusivity_mm2_per_s": 2.8, "isochoric_heat_capacity_MJ_per_m3_K": 2.04, "heat_carriers": {"median_free_path_nm": 24, "median_speed_km_per_s": 2.2, "median_lifetime_ps": 12, "percent_of_heat_capacity_that_carries_half_the_heat": 3.5}, "heat_carriers_along_the_best_direction": {"median_speed_km_per_s": 1.9, "median_lifetime_ps": 11, "percent_of_heat_capacity_that_carries_half_the_heat": 2.3}, "heat_carriers_along_the_worst_direction": {"median_speed_km_per_s": 1.0, "median_lifetime_ps": 20, "percent_of_heat_capacity_that_carries_half_the_heat": 0.41}, "frequency_below_which_heat_is_carried_cm-1": {"50%": 62, "90%": 290}, "percent_of_heat_by_frequency_cm-1": {"0 to 50": 37, "50 to 100": 39, "100 to 150": 8, "150 to 200": 3, "200 to 250": 0, "250 to 300": 2, "300 to 350": 4, "350 to 400": 3, "over 400": 2}, "percent_of_heat_by_branch": {"1": 22, "2": 25, "3": 20, "4": 7, "5": 3, "6": 1, "7 to 24": 23}, "modes_that_carry_the_most_heat": [{"branch": 2, "at": "q = (1/15, 0, 0)", "equivalent_wavevectors": 4, "frequency_cm-1": 18, "speed_km_per_s": 3.0, "lifetime_ps": 100, "percent_of_heat": 2.3}, {"branch": 3, "at": "q = (1/15, 1/15, 1/7)", "equivalent_wavevectors": 8, "frequency_cm-1": 40, "speed_km_per_s": 4.3, "lifetime_ps": 24, "percent_of_heat": 1.7}, {"branch": 3, "at": "q = (1/15, 1/15, 0)", "equivalent_wavevectors": 4, "frequency_cm-1": 40, "speed_km_per_s": 4.7, "lifetime_ps": 32, "percent_of_heat": 1.5}, {"branch": 3, "at": "q = (1/15, 0, 0)", "equivalent_wavevectors": 4, "frequency_cm-1": 26, "speed_km_per_s": 4.5, "lifetime_ps": 28, "percent_of_heat": 1.5}, {"branch": 3, "at": "q = (1/15, 0, 1/7)", "equivalent_wavevectors": 8, "frequency_cm-1": 28, "speed_km_per_s": 4.0, "lifetime_ps": 21, "percent_of_heat": 1.4}, {"branch": 2, "at": "q = (2/15, 1/15, 1/7)", "equivalent_wavevectors": 16, "frequency_cm-1": 32, "speed_km_per_s": 2.5, "lifetime_ps": 31, "percent_of_heat": 1.3}, {"branch": 3, "at": "q = (2/15, 1/15, 1/7)", "equivalent_wavevectors": 16, "frequency_cm-1": 58, "speed_km_per_s": 3.5, "lifetime_ps": 14, "percent_of_heat": 1.1}, {"branch": 2, "at": "q = (1/15, 0, 1/7)", "equivalent_wavevectors": 8, "frequency_cm-1": 19, "speed_km_per_s": 2.7, "lifetime_ps": 32, "percent_of_heat": 1.0}], "heat_capacity_weighted_anharmonic_linewidth_percent_of_frequency": 3.1, "cubic_forces_at_classical_thermal_displacements_percent_of_harmonic": 15, "four_phonon_percent_of_heat_carrying_phonons_scattering": 12, "tunnelling_percent_of_conductivity": 4}, "ground_state": {"method": "r²SCAN", "program": "our DFT code", "energy_above_hull_meV_per_atom": 0, "magnetic_order_without_4f_moments": "none"}, "notes_on_the_results": {"notes": ["The conductivity would be 18% higher without four-phonon scattering, and unchanged in the relaxation-time approximation.", "Our own correction for the longest sound waves, which phono3py's mesh samples poorly, gives 5% of the conductivity.", "Tunnelling isn't calculated again for the mean values without four-phonon scattering, with one isotope of each element and in grains, but is held at 0.22 W/(m K).", "By the fitted force constants, the lowest optical mode at Γ is 55 cm⁻¹, moving the atoms mostly perpendicular to c, with 97% of its kinetic energy on Bi; and the lowest mode of the waves that double the cell, at Z, is 17 cm⁻¹, moving the atoms mostly perpendicular to c, with 71% of its kinetic energy on Bi and 20% on Nd. Under 40 cm⁻¹ the fit can be off by tens of cm⁻¹, and can hide a weak instability.", "A separate calculation of its harmonic spectrum, by frozen waves, found no imaginary mode at its own wavevectors.", "The remaining notes are on the crystal's structure and ground state.", "The ground state's band edges weren't searched for again with spin–orbit coupling, so its gap with that may be too wide."]}, "run_times": {"this_property": ["Drawing of randomly displaced supercells: 1 s on 4 vCPUs (AMD EPYC).", "Our DFT code, r²SCAN single point, 64 runs: from 13 s (24 atoms, 12 k-points) to 34 s (40 atoms, 2×2×2 k-mesh) on 4 vCPUs (AMD EPYC), summing to 25 min.", "Our DFT code, r²SCAN single point, 30 runs: from 11 s (40 atoms, 10 k-points) to 33 s (40 atoms, 3×3×3 k-mesh) on 16 vCPUs (AMD EPYC), summing to 7.6 min.", "Our DFT code, r²SCAN DFPT permittivity and Born charges with their ground state (8 atoms, 100 k-points, 400-point k-mesh for the field's response in a reduced basis, 1,176-point k-mesh for the sum of the electric susceptibility): 2.0 min on 4 vCPUs (AMD EPYC).", "phono3py and FourPhonon, phonon Boltzmann transport with three-phonon scattering and randomly sampled four-phonon processes, after a fit of force constants to given forces (8 atoms, 1,575 three-phonon q-points): 2.9 min on 16 vCPUs (AMD EPYC).", "Together these used 4.6 vCPU-hours."]}}